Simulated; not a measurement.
{"formula": "HfTiO4", "space_group": "Cmmm", "property": "Seebeck coefficient against doping and temperature", "of": {"carriers": "electrons"}, "method": {"name": "Boltzmann equation at a constant relaxation time, on r²SCAN's bands with spin–orbit coupling", "program": "The DFT code and BoltzTraP2 26.3.1", "known_error": "In our only tests with gaps over 1 eV in r²SCAN, on three oxides and TiCoSb, whose gaps reach 2.2 eV, it fell short of all 14 measured coefficients, typically by a third."}, "notes": ["BoltzTraP2 interpolated the bands from 222 k-points that symmetry leaves distinct, and misses further points near the edges by about 1 meV.", "Each mass is that of one parabolic band with as many electrons and the same conductivity or Seebeck coefficient.", "The values without an axis are for grains of all orientations side by side.", "While one sign of carrier conducts, the coefficient depends on how the relaxation time changes with energy, and not on its length. The second set of values has scattering in proportion to the density of states, which in doped crystals missed measurements by more, nearly always falling short, and sometimes had the wrong sign.", "Doping only moves the Fermi level in the static crystal's bands, which is crude at 10²¹ per cm³. Phonon drag and polarons are left out, and whether the crystal can be so doped or so heated isn't calculated.", "The remaining notes are on the crystal's structure and ground state.", "The gap in r²SCAN is typically 20 to 30% too narrow, by our tests."], "caution": "Some of these results are doubtful; see the notes after them.", "values": {"net_doping_per_cm3": [1e+18, 1e+19, 1e+20, 1e+21], "seebeck_coefficient_microvolt_per_K": {"300 K": [-579, -386, -226, -116], "600 K": [-744, -546, -354, -180], "900 K": [-806, -608, -411, -222]}, "seebeck_coefficient_with_scattering_by_density_of_states_microvolt_per_K": {"300 K": [-454, -260, -90, -41], "600 K": [-599, -402, -214, -87], "900 K": [-689, -491, -297, -133]}, "seebeck_coefficient_by_axis_microvolt_per_K": {"a": {"300 K": [-600, -408, -254, -128], "600 K": [-765, -567, -373, -191], "900 K": [-818, -620, -422, -229]}, "b": {"300 K": [-565, -371, -208, -102], "600 K": [-719, -521, -329, -157], "900 K": [-779, -581, -384, -196]}, "c": {"300 K": [-581, -387, -226, -117], "600 K": [-748, -551, -358, -186], "900 K": [-814, -616, -419, -230]}}, "conductivity_over_relaxation_time_1e18_per_ohm_m_s": {"300 K": [0.023, 0.23, 2.1, 18], "600 K": [0.018, 0.18, 1.8, 16], "900 K": [0.015, 0.15, 1.5, 14]}, "conductivity_over_relaxation_time_by_axis_1e18_per_ohm_m_s": {"a": {"300 K": [0.014, 0.14, 1.4, 15], "600 K": [0.014, 0.14, 1.4, 13], "900 K": [0.012, 0.12, 1.2, 12]}, "b": {"300 K": [0.023, 0.23, 2.1, 15], "600 K": [0.016, 0.16, 1.5, 13], "900 K": [0.011, 0.11, 1.1, 10]}, "c": {"300 K": [0.031, 0.31, 2.9, 25], "600 K": [0.025, 0.25, 2.5, 23], "900 K": [0.021, 0.21, 2.1, 20]}}, "fermi_level_above_the_conduction_band_bottom_eV": {"300 K": [-0.09, -0.03, 0.04, 0.14], "600 K": [-0.28, -0.16, -0.04, 0.1], "900 K": [-0.5, -0.32, -0.14, 0.05]}, "conductivity_mass_in_electron_masses": {"300 K": [1.2, 1.3, 1.3, 1.5], "600 K": [1.6, 1.6, 1.6, 1.7], "900 K": [1.9, 1.9, 1.9, 2.0]}, "seebeck_mass_in_electron_masses": {"300 K": [1.9, 2.0, 2.6, 4.3], "600 K": [3.5, 3.5, 3.6, 4.0], "900 K": [3.8, 3.8, 3.8, 3.8]}, "highest_power_factor_over_relaxation_time_1e10_W_per_m_K2_s": {"300 K": 24, "600 K": 53, "900 K": 69}, "doping_at_that_power_factor_per_cm3": {"300 K": 1e+21, "600 K": 1e+21, "900 K": 1e+21}, "seebeck_coefficient_at_that_power_factor_microvolt_per_K": {"300 K": -118, "600 K": -180, "900 K": -222}, "gap_of_these_bands_eV": 2.54}, "structure": {"cell": {"a": 6.633, "b": 6.692, "c": 3.101}, "sites": [["Hf", "2a", 0, 0, 0], ["Ti", "2c", 0.5, 0, 0.5], ["O", "4h", 0.205, 0, 0.5], ["O", "4i", 0, 0.3129, 0]], "relaxed_in": "r²SCAN", "starting_structure": "a calculated one from the Alexandria database"}, "ground_state": {"method": "r²SCAN", "program": "dft", "energy_above_hull_meV_per_atom": 61, "magnetic_order": "none"}, "notes_on_the_results": {"notes": ["The bands have a gap of 2.54 eV, against a gap of 2.54 eV without spin–orbit coupling.", "Within 0.3 eV of their bottom, the conduction bands have minima at the zone-boundary point k = (0, 1, 0) (one valley), at the zone-boundary point k = (0.5, 0.5, 0.5) (2 valleys, 0.08 eV higher) and at Γ (one valley, 0.11 eV higher). Here k is in the reciprocal axes of the conventional cell. Valleys with a barrier of under 15 meV between them count as one.", "The highest power factor is sought among the dopings of 10¹⁷ to 10²¹ per cm³ that give the coefficient the carriers' own sign, and leave the Fermi level within 0.5 eV of the gap. At 600 and 900 K it is still rising at one of those limits.", "The remaining notes are on the crystal's structure and ground state.", "Another structure of this formula, one from the Materials Project in space group P1, lies 32 meV per atom below the crystal."]}, "run_times": {"this_property": ["r²SCAN+SOC single point with band energies, 2 runs (6 atoms, 128 k-points): 9 s (bands at 97 k-points) and 12 s (bands at 157 k-points) on 16 vCPUs (AMD EPYC).", "BoltzTraP2, band interpolation and Boltzmann transport (6 atoms, 7 bands, 222 irreducible k-points): 6 s on 4 vCPUs (Intel Xeon).", "BoltzTraP2, band interpolation and search for valleys (6 atoms, 7 bands, 222 irreducible k-points): 2 s on 4 vCPUs (Intel Xeon).", "Together these used 6.1 vCPU-minutes."]}}